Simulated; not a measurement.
{"formula": "Cs4ZnH6", "space_group": "Cm", "property": "Bader charges", "method": {"name": "r²SCAN+rVV10, with Bader's analysis of the density", "program": "our DFT code", "known_error": "In our tests on over 100 crystals, our DFT code's and VASP's mean charges of an element differed by 0.01 e in the median, and by about 0.3 e at most, in perchlorates, where our DFT code's match a calculation with all the electrons."}, "notes": ["Sites are numbered by element in the order of the structure's list, and are given only where an element's atoms differ by 0.05 e or more.", "A Bader charge is not an oxidation state: in a salt it's usually smaller, and in an alloy it also counts how the atoms share the space.", "Our own script averages the atoms' charges, and gives any maximum of the density on a bond between two like atoms of a non-metal or metalloid to those atoms.", "The remaining notes are on the crystal's structure and ground state.", "The gap in r²SCAN+rVV10 is typically 20 to 30% too narrow, by our tests."], "structure": {"cell": {"a": 12.31, "b": 6.064, "c": 8.736, "beta": 120.96}, "sites": [["Cs", "2a", 0, 0, 0], ["Cs", "2a", 0.2243, 0, 0.7752], ["Cs", "2a", 0.422, 0, 0.4827], ["Cs", "2a", 0.6805, 0, 0.3572], ["Zn", "2a", 0.6904, 0, 0.9768], ["H", "2a", 0.1596, 0, 0.4003], ["H", "2a", 0.54, 0, 0.9263], ["H", "2a", 0.6992, 0, 0.7934], ["H", "2a", 0.9418, 0, 0.6197], ["H", "4b", 0.26, 0.2772, 0.0962]], "relaxed_in": "r²SCAN+rVV10", "starting_structure": "a calculated one from the Alexandria database"}, "values": {"mean_charges_e": {"Cs": 0.77, "Zn": 0.6, "H": -0.62}, "charges_of_unlike_sites_e": {"H1": -0.75, "H2": -0.55, "H3": -0.56, "H4": -0.75, "H5": -0.54}, "mean_basin_volumes_Å3": {"Cs": 40.3, "Zn": 16.6, "H": 16.5}}, "ground_state": {"method": "r²SCAN+rVV10", "program": "our DFT code", "energy_above_hull_meV_per_atom": 57, "magnetic_order": "none"}, "run_times": {"this_property": ["Our DFT code, r²SCAN+rVV10 single point with Bader charges (11 atoms, 144 k-points): 16 s on 16 vCPUs (Intel Xeon)."]}}